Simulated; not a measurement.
{"formula": "K3BAs2", "space_group": "C2/c", "property": "band gap under pressure", "method": {"name": "r²SCAN+rVV10, from cells of slightly less and more volume with the shape and atoms relaxed, at 0 K", "program": "dft", "known_error": "In our tests of r²SCAN on nine mostly stiff crystals without moments, the gap's dE/d ln V was on average 1.0 eV from the measured one and its dE/dP 7 meV per GPa, though a soft crystal's error per GPa can be many times that."}, "notes": ["The remaining notes are on the crystal's structure and ground state.", "The gap in r²SCAN+rVV10 is typically 20 to 30% too narrow, by our tests."], "caution": "Some of these results are doubtful; see the notes after them.", "values": {"gap_slope_with_pressure_meV_per_GPa": null, "gap_slope_with_log_volume_eV": null, "least_direct_gap_slope_with_log_volume_eV": 0.19, "hydrostatic_bulk_modulus_GPa": 19.7}, "structure": {"cell": {"a": 9.483, "b": 8.987, "c": 9.194, "beta": 111.88}, "sites": [["K", "4e", 0, 0.1475, 0.25], ["K", "8f", 0.2025, 0.4467, 0.982], ["B", "4e", 0, 0.7838, 0.25], ["As", "8f", 0.1324, 0.2214, 0.6424]], "relaxed_in": "r²SCAN+rVV10", "starting_structure": "a calculated one from the Materials Project"}, "ground_state": {"method": "r²SCAN+rVV10", "program": "dft", "energy_above_hull_meV_per_atom": 0, "band_gap_eV": 1.82, "magnetic_order": "none"}, "notes_on_the_results": {"notes": ["With 2% less and more volume (steps of 0.02 in ln V), and the shape and atoms relaxed, the pressure changes by +0.41 and −0.37 GPa, which is a bulk modulus of 19.7 GPa. Each 1% of volume changes a by 0.39%, b by 0.37% and c by 0.19%, and the angles too.", "The r²SCAN+rVV10 gap changes by −4 meV when squeezed and by −41 meV when stretched. Those make no single slope, as the bottom of the conduction bands moves to another k-point when stretched. The squeezed side alone gives a dE/d ln V of 0.21 eV and the stretched side −2.04, and neither counts as a result.", "The least direct gap changes by −4 meV when squeezed and by +3 meV when stretched, so its dE/d ln V is 0.19 eV and its dE/dP is −9.7 meV per GPa.", "A slope of under 1 eV in the volume is within the method's error, so even its sign is unsure."]}, "run_times": {"this_property": ["r²SCAN+rVV10 relaxation in a fixed cell, 7 runs (12 atoms, 128 k-points): from 11 s (1 step) to 22 s (3 steps) on 16 vCPUs (AMD EPYC), summing to 1.9 min.", "r²SCAN+rVV10 single point with band energies, 3 runs (12 atoms, 32 k-points): from 6 s (bands at 45 k-points) to 9 s (bands at 44 k-points) on 16 vCPUs (AMD EPYC), summing to 23 s.", "Together these used 36 vCPU-minutes."]}}